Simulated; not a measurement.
{"formula": "CrOF", "space_group": "Pmmn", "property": "orbital make-up of the electronic states", "method": {"name": "r²SCAN+U+rVV10 (U = 1 eV on Cr), with Löwdin's projections of the states", "program": "our DFT code", "known_error": "In our tests on eleven compounds of Cr to Ni, VASP's U, which acts on other orbitals than our DFT code's, gave the d states 1 to 9 points more of the valence edge, in one made the lowest empty state another band's, and moved the d states' centre up by up to 0.4 eV and the anion's p down by up to 0.6 in the five where those were compared, while another choice of orbitals often changes a share by 10 to 60% of itself."}, "notes": ["Our DFT code projects the states on free atoms' orbitals, made orthogonal by Löwdin's method, and our own script averages over energy, so counts and shares are approximate.", "A shell's centre is the mean energy of the middle 80% of its filled states, over all its element's atoms, and its marks are the means around their 10% and 90% points. Its count includes its share of the bonds, so a formally empty shell has one too.", "What a shell has below the lowest energy that is counted, as in the 2s bands of N, O and F, is left out, so its count can be short.", "Energies are from the valence-band top, and states are counted down to −12 eV. A shell may have gaps between its marks, so its centre is a mean and needn't be a level. Weight in a distant band can pull a mark far out, and the centre too.", "The U lowers the filled states of the shell that it acts on and raises the empty ones, so these figures depend on its size.", "The shares of the highest filled and the lowest empty state are means over any states that are degenerate with them. Those within 0.3 eV can differ, since a flatter band nearby can outweigh that state.", "The rest of the states lies in shells that aren't named, such as most elements' outer s, or in no orbital, as between the atoms. Most metals' empty p shells aren't projected on, so their neighbours' counts and shares take in part of that weight.", "The remaining notes are on the crystal's structure and ground state.", "In our tests on oxides, the gap in r²SCAN with a U missed measured ones by 0.5 eV on average, and was about as often too wide as too narrow.", "r²SCAN+U+rVV10 can choose the wrong magnetic order, or give one to a crystal that really has none."], "structure": {"origin_choice": 2, "cell": {"a": 2.993, "b": 3.878, "c": 5.535}, "sites": [["Cr", "2a", 0.25, 0.25, 0.1555], ["O", "2b", 0.25, 0.75, 0.0819], ["F", "2b", 0.25, 0.75, 0.6213]], "relaxed_in": "r²SCAN+U+rVV10 (U = 1 eV on Cr)", "starting_structure": "a calculated one from the Materials Project"}, "values": {"filled_shells": {"Cr 3d": {"electrons_per_atom": 4.0, "centre_eV": -2.61, "lower_mark_eV": -6.0, "upper_mark_eV": -0.7}, "O 2p": {"electrons_per_atom": 5.0, "centre_eV": -4.06, "lower_mark_eV": -6.2, "upper_mark_eV": -1.9}, "F 2p": {"electrons_per_atom": 5.6, "centre_eV": -4.84, "lower_mark_eV": -6.1, "upper_mark_eV": -2.9}}, "shares_within_0.3_eV_of_the_valence_band_top_percent": {"Cr 3d": 62, "O 2p": 24, "F 2p": 11, "the rest": 4}, "shares_within_0.3_eV_of_the_conduction_band_bottom_percent": {"Cr 3d": 77, "O 2p": 5, "F 2p": 3, "the rest": 15}, "shares_of_the_highest_filled_state_percent": {"Cr 3d": 59, "O 2p": 26, "F 2p": 12, "the rest": 3}, "shares_of_the_lowest_empty_state_percent": {"Cr 3d": 78, "F 2p": 3, "the rest": 18}}, "ground_state": {"method": "r²SCAN+U+rVV10", "program": "our DFT code", "energy_above_hull_meV_per_atom": 43, "magnetic_order": "antiferromagnetic"}, "notes_on_the_results": {"notes": ["The remaining notes are on the crystal's structure and ground state.", "An estimate puts this formula's other structure higher. It rests on a stored DFT result in our DFT code's r²SCAN+U, shifted by a fit to the scale of our DFT code's r²SCAN+U+rVV10. Only the shift depends on a structure that a learned potential relaxed."]}, "run_times": {"this_property": ["Our DFT code, r²SCAN+U+rVV10 single point with density of states (12 atoms, 189 k-points, 1,330-point k-mesh for the density of states, spin-polarised): 23 s on 16 vCPUs (AMD EPYC)."]}}